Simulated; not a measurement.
{"formula": "YAl7N8", "space_group": "Cm", "property": "point defect", "of": {"defect": "Si on Al's site", "site": ["Al", "4b", 0.2526, 0.2555, 0.5069]}, "method": {"name": "HSE06 supercell at one k-point, with the atoms held where r²SCAN left them after a search in PBEsol, and corrected for its size", "program": "VASP 6.6.1, with our DFT code for the band gap and the permittivities, and pydefect 0.10.1 for the correction", "known_error": "Twenty donors' levels were 0.13 eV from measured ones on average, but the eight deeper than 0.1 eV were 0.3 off and the worst 1.2."}, "notes": ["A DX centre isn't ruled out, since the search has missed that deep state of charge −1 in other such donors. Only the nearest neighbours are listed, so longer bonds may be left out.", "The remaining notes are on the crystal's structure and ground state.", "The gap in r²SCAN is typically 20 to 30% too narrow, by our tests."], "caution": "Some of these results are doubtful; see the notes after them.", "structure": {"cell": {"a": 10.182, "b": 6.377, "c": 7.505, "beta": 132.21}, "sites": [["Y", "2a", 0, 0, 0], ["Al", "2a", 0.0957, 0, 0.6747], ["Al", "2a", 0.5066, 0, 0.017], ["Al", "2a", 0.5782, 0, 0.6701], ["Al", "4b", 0.2526, 0.2555, 0.5069], ["Al", "4b", 0.3453, 0.2474, 0.1841], ["N", "2a", 0.219, 0, 0.0078], ["N", "2a", 0.285, 0, 0.6752], ["N", "2a", 0.7011, 0, 0.0124], ["N", "2a", 0.7467, 0, 0.6391], ["N", "4b", 0.0348, 0.2706, 0.1953], ["N", "4b", 0.4445, 0.2547, 0.5126]], "relaxed_in": "r²SCAN", "starting_structure": "an ordered model of a disordered alloy, made by putting other elements into a structure from the Materials Project or the Crystallography Open Database and relaxing it with the learned potential PET-OMat"}, "values": {"host_band_gap_eV": 4.53, "stable_charges": [1, 0], "further_charges_may_be_stable": true, "transition_levels": [{"charges": "+1/0", "above_valence_band_eV": 4.48, "below_conduction_band_eV": 0.05, "kind": "shallow donor"}]}, "ground_state": {"method": "r²SCAN", "program": "our DFT code", "energy_above_hull_meV_per_atom": 152, "magnetic_order": "none"}, "notes_on_the_results": {"notes": ["Charges from +1 to −3 were calculated, in a supercell of 64 atoms whose images lie 9.8 Å apart. There, at one mean-value k-point, away from Γ, VASP relaxed 21 defect structures with PBEsol, and then, with r²SCAN, the best at each charge that the defect held. A relaxation stops, often at its first step in the second functional, once it is predicted to gain under 4 meV more in the first or 8 meV in the second, and that gain is counted. One that runs out of steps may have up to 50 meV left. The size correction (after Kumagai and Oba) uses a static permittivity of 8.8 to 10.2 by axis. Of three sites it is on the one that is lowest at a charge of +1, by 0.21 and 0.34 eV in PBEsol. Its other charges were started only there, and on another site its levels may differ. Of the five sites that Al has, only three were calculated.", "VASP then ran HSE06 on three of the defect's structures and on the perfect cell, with the atoms held. Those are the states that were stable in r²SCAN or might become so, and the hybrid hasn't tested any other charge. The valence-band top is the perfect cell's highest level, moved by r²SCAN's step from its k-point to the true top, and the gap of 4.5 eV is HSE06's by our DFT code.", "As the Fermi level rises through the gap, the defect's charge goes from +1 to 0. (+1/0) is shallow: no deeper state of its electron was found, and a hydrogen-like model with a calculated band mass of 0.3 free-electron masses binds it by roughly 0.047 eV. No negative state was found to be stable in the gap (but no starting structure put a second electron into the first one's distortion).", "Counting from the valence-band top, the study from r²SCAN's energies, in the same gap, has (+1/0) at 4.37 eV. That study's energy at a charge of 0 isn't plain r²SCAN's, whose self-interaction tends to spread a carrier. The trapped electron's energy is taken from its orbital, as calculated in the same structure without that carrier. Not all of that study's levels are settled.", "At a charge of +1, it has 4 N at 1.74 to 1.82 Å, where Al had 4 N at 1.85 to 1.95 Å.", "A shallow level's depth isn't the hybrid's own, since the model takes its mass and permittivity from the study in r²SCAN. HSE06 often makes so wide a gap too narrow, by a few tenths of an eV or, in the widest, by over 2 eV, so levels may lie further from one edge or both than is given, and one just inside the true gap may be missed."]}, "run_times": {"this_property": ["Our DFT code, r²SCAN single point (16 atoms, 45 k-points): 6 s on 4 vCPUs (AMD EPYC).", "Our DFT code, HSE06 single point with band energies (16 atoms, 3×3×3 k-mesh, bands at 1 k-point): 25 s on 16 vCPUs (AMD EPYC).", "Our DFT code, r²SCAN single point with band energies (16 atoms, 108 k-points, bands at 4 k-points): 12 s on 4 vCPUs (AMD EPYC).", "Our DFT code, r²SCAN DFPT Γ-point phonons, permittivity and Born charges with their ground state (16 atoms, 45 k-points, 45-point k-mesh for the density and further k-points of its own for the field's response): 26 s on 16 vCPUs (AMD EPYC).", "pydefect, finite-size charge corrections, 27 runs: 2 to 3 s each on 4 vCPUs (AMD EPYC), summing to 62 s.", "Its runs, timed or not, include those on the perfect crystal, and the semilocal search for the defect's structures."]}}